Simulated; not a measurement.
{"property": "core-level binding energies and their shifts (XPS)", "surface": "bare monoclinic HfO₂(001)", "species": "H2O2 (hydrogen peroxide), adsorbed whole. 1 of its O is bonded to 1 Hf of the surface. It donates 1 hydrogen bond. Within the slab 1 Hf–O bond opened and 1 Hf–O bond formed.", "structure_from": "r²SCAN+rVV10 in our DFT code relaxed it, after a search with a learned potential. It's the lowest structure found in which the adsorbate stays whole, but the search also met a lower product of a reaction. In that functional it lies at -1.80 eV from the clean slab and the free adsorbate.", "series": ["Core levels after adsorption of oxidants on bare monoclinic HfO₂(001), changing the oxidant", "Core levels after adsorption of H2O2 on monoclinic HfO₂(001), changing how the surface is ended"], "slab": "The slab was cut from the bulk crystal, with 4 trilayers, of which the lowest is held. Its back is bare and relaxed. Here its cell has 66 O, 32 Hf and 2 H in all, on 1.06 nm², which makes 0.95 of the added species per nm². The clean face is metastable, as a rearranged form of a slab of 96 atoms lies about 0.4 eV lower in r²SCAN+rVV10.", "definition": "A binding energy is the energy that takes one electron out of that atom's core shell, with the other electrons relaxed and the nuclei held, as in the main line of an X-ray photoelectron spectrum (XPS). It counts from the clean face's vacuum level, with the substrate's own lines held where they are on the clean face, as spectra are aligned in practice. A measured spectrum counts from the sample's Fermi level, and so lies several eV lower, so it's the distances between the lines here, the substrate's included, that compare with one. A shift is this line less the other, so that a positive one is a higher binding energy. Its initial-state part is the change in the depth of the shell's Kohn–Sham level without a hole, and its final-state part is the rest, which is negative where the hole is better screened. Satellites, multiplets and vibrations are left out.", "method": "Plane-wave PAW DFT in VASP 6.6.1, in r²SCAN, HSE06 and PBEsol, all on that one structure, with a cutoff of 450 eV, real-space projectors, Gaussian smearing of 0.05 eV, the Γ point, and the Coulomb kernel cut off across the vacuum. The PAW files are O, Hf_sv_GW and H. Each energy is the difference of two self-consistent total energies, with and without the hole (ΔSCF). The hole is spherical and has no spin, and the rest of the core is frozen. The runs have no spin. The electron leaves the slab. Our own classical correction turns the thin slab, with a hole in every cell, into a thick solid with one hole. It treats the hole as a charge in a layered dielectric (after Komsa and Pasquarello, Phys. Rev. Lett. 110, 095505, 2013), whose permittivity is the slab's own answer to a field in r²SCAN. With a hole the bands' fillings are held, with few or no empty bands, so VASP's warnings of too few bands and of their order are expected. The energy is minimised until a step gains under 3 meV, or for at most 16 steps (twice, if those still gain over 30), in PBEsol from the ground state's orbitals, and then in each other functional from the last one's. That aims at the state which grows out of the ground state, though where the hole pulls an empty level down, electrons can drift into it. Charges are Bader's, from critic2, and count the hole's own. They're only a rough guide to a shift, since a hole makes its atom's basin swell, and the border between two atoms of one element moves easily. So a species' gain of Bader electrons overstates what the hole draws from the slab, most of all where its atom is bonded to the surface. A bond here is a distance within about 0.4 Å of the sum of two covalent radii.", "scale": "The calculation gives only differences, so each functional is made to match one measured line of each element, which no shift depends on: O 1s at 539.9 eV in H2O gas (as given by Ozaki et al., 2016); Hf 4f7/2 at 14.2 eV from the Fermi level in hafnium (as given by the X-Ray Data Booklet), with HSE06 made to match r²SCAN on HfCl4 gas instead. ", "known_errors": "Our lab check was on OH, water and small molecules on oxides, half of them on TiO₂. r²SCAN missed 14 measured shifts between two lines of one element in one sample by 0.30 eV on average, or 11% of their mean size (HSE06 by 0.31 eV and PBEsol by 0.29 eV), and by 1.1 at most, and had the right sign in 14 of the 14 of 0.2 eV or more. It missed 4 distances between lines of unlike elements by 0.34 eV on average, or 0.16% (HSE06 by 0.26 eV and PBEsol by 0.53 eV), and by 0.5 at most. That met our own marks. It had no case like this one, with such a species on this sort of substrate, so these values' errors may be larger. A transition metal's own line in a compound is less sure: r²SCAN missed 6 measured shifts of Ti, Cr, Fe and Co between gases by 0.45 eV on average, or 18% (HSE06 by 0.30 eV). The scale of Hf is set in a metallic crystal, and carries over to other materials less well. On such scales r²SCAN's binding energies of gases were off from measurements by -0.1 to +0.1 eV for Sn, -1.2 to -0.3 eV for Ti, -1.1 to -0.3 eV for Cr, +0.3 to +0.4 eV for Fe and +0.2 to +0.9 eV for Co (at most 0.3%), and no other element was tested. A distance between such a line and another element's has that error too, and shifts between like compounds should be surer. On the molecules by which we chose the PAW files, r²SCAN's shifts differed on average from those of all-electron PySCF, whose whole core relaxes, by 0.03 eV for O (2%; 8 molecules; 0.05 eV in the final-state part alone) and 0.04 eV for Hf (2%; 3 molecules; 0.25 eV in the final-state part alone). In tests on a few insulators and semiconductors, a line moved by 0.03 eV on average and 0.16 at most with the holes twice as far apart, at the same coverage (21 holes, in PBEsol); by 0.03 eV on average and 0.10 at most with a thicker slab (9 holes, in PBEsol); by 0.01 eV on average and 0.08 at most with a finer k-mesh (15 holes, in PBEsol); by 0.03 eV on average and 0.13 at most with a cutoff of 600 eV and exact projectors (9 holes, in r²SCAN). Between our thin slabs of one compound, the distance of the substrate's own lines from each other varies by up to about 0.4 eV (0.7 in SrTiO₃). No shift of a surface species from a free molecule was checked against measurements, and such a one also has the error of the face's vacuum level. The lines are for this coverage, and include the field of the species in the other cells. In three PBEsol tests outside metals, a quarter of the coverage moved a line by 0.14 to 0.37 eV, or 14 to 27% of the species' change to the vacuum level. A line also depends on its structure: bonds 0.02 Å shorter moved one molecule's Hf 4f by 0.22 eV.", "substrate": {"about": "Its own lines are of a hole on one atom near the clean slab's middle, which is only 5 Å under its outermost atoms, moved by their initial-state shifts to the mean of that element's atoms there.", "binding_energy_eV": {"Hf 4f7/2": {"r²SCAN": 22.11, "HSE06": 22.1, "PBEsol": 21.76}, "O 1s": {"r²SCAN": 536.05, "HSE06": 536.04, "PBEsol": 536.18}}, "standard_deviation_of_those_atoms'_levels_in_r²SCAN_eV": {"Hf": 0.02, "O": 0.19}, "electronic_permittivity_in_the_slab's_middle_in_r²SCAN": 4.2, "change_of_the_vacuum_level_from_the_clean_face's_in_r²SCAN_eV": -0.22}, "lines": [{"line": "O 1s", "atom": "O1", "which_is": "O in H2O2, bonded to H and O, and to Hf of the surface", "atoms_like_it_with_itself": 1, "bond_lengths_ang": {"H": [0.97], "O": [1.45], "surface Hf": [2.19]}, "height_over_the_clean_face's_outermost_heavy_atom_ang": 1.1, "doubt": "Its energy was slow to settle, probably as electrons drifted into a level that the hole pulls down. So every functional's value may include some or all of that transfer, and a measured line may be split, or lie higher. ", "binding_energy_eV": {"r²SCAN": 541.15, "HSE06": 541.27, "PBEsol": 541.13}, "shifts": [{"from": "the substrate's own line", "eV": {"r²SCAN": 5.1, "HSE06": 5.23, "PBEsol": 4.95}, "initial-state_part_in_r²SCAN_eV": 3.75, "final-state_part_in_r²SCAN_eV": 1.35}, {"from": "free H2O2's O bonded to H and O", "eV": {"r²SCAN": 0.27, "HSE06": 0.38, "PBEsol": 0.16}, "initial-state_part_in_r²SCAN_eV": 2.55, "final-state_part_in_r²SCAN_eV": -2.28}], "in_r²SCAN": {"bader_charge_without_and_with_the_hole_e": [-0.79, -0.54], "species'_gain_of_bader_electrons_with_the_hole": 0.3, "correction_for_the_hole's_images_already_included_eV": 3.14}}, {"line": "O 1s", "atom": "O2", "which_is": "O in H2O2, bonded to H and O", "atoms_like_it_with_itself": 1, "bond_lengths_ang": {"H": [1.04], "O": [1.45]}, "hydrogen_bonds": ["donated to O, 1.47 Å from the H"], "height_over_the_clean_face's_outermost_heavy_atom_ang": 1.4, "doubt": "Its energy was slow to settle, probably as electrons drifted into a level that the hole pulls down. So every functional's value may include some or all of that transfer, and a measured line may be split, or lie higher. ", "binding_energy_eV": {"r²SCAN": 539.19, "HSE06": 539.53, "PBEsol": 539.16}, "shifts": [{"from": "the substrate's own line", "eV": {"r²SCAN": 3.15, "HSE06": 3.49, "PBEsol": 2.97}, "initial-state_part_in_r²SCAN_eV": 2.08, "final-state_part_in_r²SCAN_eV": 1.07}, {"from": "free H2O2's O bonded to H and O", "eV": {"r²SCAN": -1.68, "HSE06": -1.36, "PBEsol": -1.81}, "initial-state_part_in_r²SCAN_eV": 0.88, "final-state_part_in_r²SCAN_eV": -2.56}], "in_r²SCAN": {"bader_charge_without_and_with_the_hole_e": [-0.57, -0.31], "species'_gain_of_bader_electrons_with_the_hole": 0.42, "correction_for_the_hole's_images_already_included_eV": 3.05}}, {"line": "Hf 4f7/2", "atom": "Hf3", "which_is": "surface Hf bonded to 4 O, and to O of the species", "atoms_like_it_with_itself": 1, "bond_lengths_ang": {"O": [1.91, 1.94, 2.03, 2.09], "species O": [2.19]}, "height_over_the_clean_face's_outermost_heavy_atom_ang": -0.9, "binding_energy_eV": {"r²SCAN": 22.34, "HSE06": 22.36, "PBEsol": 22.0}, "shifts": [{"from": "the substrate's own line", "eV": {"r²SCAN": 0.23, "HSE06": 0.26, "PBEsol": 0.25}, "initial-state_part_in_r²SCAN_eV": -0.05, "final-state_part_in_r²SCAN_eV": 0.28}], "in_r²SCAN": {"bader_charge_without_and_with_the_hole_e": [2.54, 2.69], "correction_for_the_hole's_images_already_included_eV": 2.85}}, {"line": "O 1s", "atom": "O4", "which_is": "surface O bonded to 2 Hf", "atoms_like_it_with_itself": 1, "bond_lengths_ang": {"Hf": [1.98, 2.07]}, "hydrogen_bonds": ["accepted from O, 1.47 Å from the H"], "height_over_the_clean_face's_outermost_heavy_atom_ang": 0.0, "binding_energy_eV": {"r²SCAN": 535.42, "HSE06": 535.38, "PBEsol": 535.58}, "shifts": [{"from": "the substrate's own line", "eV": {"r²SCAN": -0.62, "HSE06": -0.67, "PBEsol": -0.6}, "initial-state_part_in_r²SCAN_eV": -0.8, "final-state_part_in_r²SCAN_eV": 0.18}], "in_r²SCAN": {"bader_charge_without_and_with_the_hole_e": [-1.27, -0.76], "correction_for_the_hole's_images_already_included_eV": 2.93}}, {"line": "Hf 4f7/2", "atom": "Hf5", "which_is": "surface Hf bonded to 6 O", "atoms_like_it_with_itself": 1, "bond_lengths_ang": {"O": [2.05, 2.07, 2.12, 2.12, 2.15, 2.26]}, "height_over_the_clean_face's_outermost_heavy_atom_ang": -0.8, "binding_energy_eV": {"r²SCAN": 22.03, "HSE06": 22.02, "PBEsol": 21.69}, "shifts": [{"from": "the substrate's own line", "eV": {"r²SCAN": -0.09, "HSE06": -0.09, "PBEsol": -0.06}, "initial-state_part_in_r²SCAN_eV": -0.25, "final-state_part_in_r²SCAN_eV": 0.16}], "in_r²SCAN": {"bader_charge_without_and_with_the_hole_e": [2.65, 2.79], "correction_for_the_hole's_images_already_included_eV": 2.84}}], "agreement_of_the_functionals": {"shifts_whose_sign_they_agree_on": 6, "shifts_whose_sign_they_disagree_on": 0, "other_shifts_within_0.1_eV_of_zero_in_one_or_more": 1, "their_mean_span": "0.22 eV, or 14% of the shifts' mean size"}, "clean_face's_top_atoms'_binding_energies_in_r²SCAN_eV": ["O bonded to 2 Hf, 0.3 Å deep: 535.15", "Hf bonded to 5 O, 0.9 Å deep: 22.14", "Hf bonded to 6 O, 1.1 Å deep: 21.97", "O bonded to 3 Hf, 1.7 Å deep: 536.33", "O bonded to 4 Hf, 2.0 Å deep: 536.36", "O bonded to 4 Hf, 2.6 Å deep: 536.13"], "structure": {"about": "In Å, with z along the outward normal. The atoms with lines are numbered, and the rest of the species and the slab's nearest atoms follow.", "cell_ang": [[10.179, 0.0, 0.0], [0.0, 10.368, 0.0], [0.0, 0.0, 22.0]], "atoms": ["O1 0.00 0.00 0.00", "O2 0.86 -1.12 0.30", "Hf3 -0.76 0.63 -1.96", "O4 2.89 -0.89 -1.11", "Hf5 4.40 0.29 -1.88", "H -0.18 0.41 0.86", "H 1.75 -0.87 -0.19", "O -1.89 1.83 -0.99", "O 0.71 1.68 -2.65", "Hf 2.66 -2.47 -2.29", "O -1.23 -1.09 -2.91", "O 3.39 1.88 -1.06", "O -1.67 1.44 -3.66", "O 5.76 1.70 -2.69", "O 6.12 -0.86 -1.40", "O 4.04 -1.22 -3.37", "O 3.42 1.32 -3.63", "O 3.54 -3.84 -1.11", "O 1.54 -1.38 -3.92", "Hf -2.98 3.00 -2.21", "Hf -0.10 2.52 -4.55", "Hf 4.93 2.47 -4.49", "Hf -2.39 -0.07 -4.94", "Hf 2.76 -0.13 -4.91", "Hf 2.19 2.99 -2.15", "O 0.84 -3.37 -2.57", "Hf -2.85 -2.22 -2.17"]}, "run_times": ["the ground state of a slab in VASP, in PBEsol and then r²SCAN and then HSE06, with its answer to a field (100 atoms): 1,702 s on 16 vCPUs (AMD EPYC).", "a core hole of a slab in VASP, in PBEsol and then r²SCAN and then HSE06, 5 runs (100 atoms): 910 to 1,720 s each on 16 vCPUs (AMD EPYC, Intel Xeon)."]}